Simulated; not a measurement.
{"formula": "CoSb3", "space_group": "Im-3", "property": "relaxed structure and ground state", "method": {"name": "r²SCAN-L", "program": "VASP 6.6.1", "in_general": "The crystal is relaxed with density functional theory in VASP, a plane-wave PAW code, using r²SCAN-L, a meta-GGA functional that takes the density's Laplacian in place of the orbitals' kinetic energy, with spin. DFT starts from a learned potential's guess (PET-MAD or PET-OMat) where that lies near the starting structure, and from the starting structure too where the guess goes far. A few collinear magnetic orders are tried wherever a moment survives, and the relaxation keeps the starting symmetry unless such an order lowers it. All this is at 0 K, for perfectly ordered crystals, without zero-point energy, spin–orbit coupling, a Hubbard U or long-range dispersion forces. VASP gives the energies, forces and stresses, and our own optimiser moves the atoms and the cell, with the stress corrected for the finite cutoff. With moments it converges badly in VASP at these settings. In our tests on 16 small magnets a tenth of its runs failed, and only four crystals had a result after four or more hours on 16 CPUs. Four elements that it doesn't take here converged in it to energies that seem too low by over 0.1 eV per atom, and a compound could do the same.", "caveats": ["In our tests this functional took one or more elements, which it isn't run on, to energies that seem too low by over 0.1 eV per atom. A compound could do the same."]}, "structure": {"cell": {"a": 9.111}, "sites": [["Co", "8c", 0.25, 0.25, 0.25], ["Sb", "24g", 0, 0.158, 0.3344]], "relaxed_in": "r²SCAN-L", "starting_structure": "a measured one from the Crystallography Open Database", "before_relaxation": {"space_group": "Im-3", "cell": {"a": 9.035}, "sites": [["Co", "8c", 0.25, 0.25, 0.25], ["Sb", "24g", 0, 0.1602, 0.3351]]}}, "values": {"volume_Å3_per_atom": 23.63, "density_g_per_cm3": 7.45, "formation_energy_eV_per_atom": -0.146, "band_gap_eV": 0.25, "least_direct_gap_eV": 0.25, "magnetic_order": "none"}, "measured": ["Measured at an unlisted temperature: a = 9.035 Å (Acta Chemica Scandinavica A 28, 99, 1974; COD 9015513). The relaxed volume is 2.5% larger. In the measured cell, the relaxed fractional coordinates put every atom within 0.03 Å of its measured place."], "notes_on_the_results": {"notes": ["Relaxed CoSb₃: space group Im-3, 16 atoms in the primitive cell, 23.63 Å³ per atom, 7.45 g/cm³", "Neighbours: Co has 6 Sb at 2.55 Å [octahedron, angles 86 to 94°]. Sb has 2 Co at 2.55 Å (127° apart) and 2 Sb at 2.88 and 3.02 Å.", "Formation energy: −0.146 eV per atom, from ferromagnetic fcc Co (space group Fm-3m, not its usual form) and rhombohedral Sb (space group R-3m).", "Magnetism: no moments. No lower state came from starting with parallel or opposed spins.", "Band gap (r²SCAN-L): 0.25 eV, direct, at Γ."]}, "run_times": {"this_calculation": ["VASP, r²SCAN-L single point, 5 runs (16 atoms, light settings): from 6.6 min (3×3×3 k-mesh) to 92 min (3×3×3 k-mesh, spin-polarised) on 4 vCPUs, summing to 2.2 h.", "VASP, r²SCAN-L single point, 4 runs: from 4.7 min (16 atoms, 3×3×3 k-mesh, spin-polarised, light settings) to 49 min (32 atoms, 16 k-points, spin-polarised, light settings) on 16 vCPUs, summing to 2.0 h.", "The learned potential PET-OMat, finite-difference Hessian to precondition DFT's relaxation (16 atoms): 12 s on 4 vCPUs (AMD EPYC).", "VASP, r²SCAN-L relaxation (16 atoms, 3×3×3 k-mesh, 5 steps): 24 min on 16 vCPUs (Intel Xeon).", "VASP, r²SCAN-L single point with band energies (16 atoms, 4×4×4 k-mesh, bands at 42 k-points): 31 min on 16 vCPUs (Intel Xeon).", "Together these used 55 vCPU-hours."]}}